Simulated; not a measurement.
{"formula": "Ag3ClF5", "space_group": "C2/m", "property": "plasma frequency and Fermi velocity", "method": {"name": "r²SCAN", "program": "The DFT code and BoltzTraP2 26.3.1", "known_error": "In our tests on 28 metals, its plasma frequencies missed the measured ones by 13% in the median and were mostly too high, most of all in the magnets Fe and FeSn, at 1.7 and 2.6 times the measured."}, "notes": ["BoltzTraP2 interpolated the bands from 523 irreducible k-points. The sums over the Fermi surface are at 300 K, without spin–orbit coupling. The plasma frequency is Drude's, unscreened. All electrons are taken to have one mean free path λ, which isn't calculated. Correlations that make electrons heavier are left out.", "These are the figures of the magnetic order that is given, and can change much with that order.", "The remaining notes are on the crystal's structure and ground state.", "Without a U, r²SCAN can turn an insulating oxide or halide with moments into a metal.", "r²SCAN can give a metal moments that are too large, or that the real one lacks, and can choose the wrong order."], "caution": "Some of these results are doubtful; see the notes after them.", "values": {"plasma_frequency_eV": 1.16, "rms_fermi_velocity_1e5_m_per_s": 1.91, "resistivity_times_mean_free_path_1e-16_ohm_m2": 77.3, "lowest_plasma_frequency_eV": 0.51, "highest_plasma_frequency_eV": 1.48, "resistivity_times_mean_free_path_along_best_axis_1e-16_ohm_m2": 43.6, "resistivity_times_mean_free_path_along_worst_axis_1e-16_ohm_m2": 286, "spin_polarisation_of_current_percent": 94}, "structure": {"cell": {"a": 10.372, "b": 6.947, "c": 8.459, "beta": 109.38}, "sites": [["Ag", "2a", 0, 0, 0], ["Ag", "2c", 0, 0, 0.5], ["Ag", "4i", 0.3299, 0, 0.8324], ["Ag", "4i", 0.3606, 0, 0.3098], ["Cl", "4i", 0.1298, 0, 0.3065], ["F", "4g", 0, 0.2977, 0], ["F", "4i", 0.239, 0, 1.0092], ["F", "4i", 0.427, 0, 0.6527], ["F", "8j", 0.1469, 0.2041, 0.6819]], "relaxed_in": "r²SCAN", "starting_structure": "a calculated one from the Alexandria database"}, "ground_state": {"method": "r²SCAN", "program": "dft", "energy_above_hull_meV_per_atom": 41, "magnetic_order": "ferrimagnetic", "kind_of_order_is_decided_in_this_method": false}, "notes_on_the_results": {"notes": ["The plasma frequency is 1.48 eV along b, 1.26 at 5° from a and 0.51 at 5° from the normal to the ab plane, with a root mean square of 1.16.", "The resistivity times λ is 43.6 × 10⁻¹⁶ Ω m² along b, 80.9 along a and 286 normal to the ab plane, with a harmonic mean of 77.3.", "The mean plasma frequency is 0.20 eV for the spin of the positive moments and 1.14 eV for the spin of the negative moments, which add in squares. In these sums the two spins have 0.02 and 0.21 states per eV and atom, with root-mean-square velocities of 1.24 and 1.95 × 10⁵ m/s. With one relaxation time, the current's spin polarisation is 94%, in favour of the spin of the negative moments.", "In this method it has few carriers, whose number rests on a slight overlap of the bands, so these figures are only rough."]}, "run_times": {"this_property": ["r²SCAN single point with band energies, 6 runs (18 atoms, 384 k-points, spin-polarised): from 30 s (bands at 82 k-points) to 76 s (bands at 261 k-points) on 16 vCPUs, summing to 5.0 min.", "BoltzTraP2, band interpolation and Boltzmann transport, 3 runs (18 atoms): from 3 s (11 bands, 82 irreducible k-points) to 4 s (12 bands, 523 irreducible k-points) on 4 vCPUs (Intel Xeon), summing to 10 s.", "Together these used 81 vCPU-minutes."]}}